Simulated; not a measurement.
{"material": "amorphous SiO₂/largely crystalline HfO₂ with an oxide layer of 50% Mg and 50% Nb", "family": "dipole layers between amorphous silica and largely crystalline hafnia", "design": {"dopant": "Nb", "codopant": "Mg", "share": 50}, "added_cations_1e14_per_cm2": {"Mg": 3.63, "Nb": 3.63}, "method": "Learned potentials made this structure. NEP89 quenched the two films, and PET-MAD relaxed them, and then, with every mass set to 25 u, melted the middle of the stack at 5000 K, held it at 3200 K for 4.5 ps, cooled it to 1400 K in 9 ps and then to 100 K, and relaxed it. r²SCAN at 500 eV (PAW, Γ point, dipole correction) then relaxed it for up to 12 steps, towards 0.12 eV/Å. Atoms tagged 0 stayed where the potentials put them, and those tagged 2 moved as one body. The undoped stacks' and crystalline oxides' values were calculated beforehand in the DFT code, with the same PAW files. A threshold shift is the vacuum step of a blank, which is the same stack with a layer of HfO₂, less this stack's.", "check_against_measurements": "This method missed its check: for six elements, differences between mean shifts were 0.32 V off, where 0.25 was allowed and predicting no change gives 0.44. That supports a large change's direction, and not its size. The other quantities are unchecked. No measured shift was compared for Nb.", "limits": "There is no silicon channel, gate metal or fixed charge, and the layer was put at the interface by hand. The potentials have no explicit long-range electrostatics. PET-MAD's energies favour large dipoles more than r²SCAN's do, so it probably exaggerates differences between layers. The slab's free faces can set its gap. The melt's height is fixed by an assumed volume for each oxide, which the added thickness mostly repeats.", "note": "This is one small glass. Its step scatters from glass to glass by 0.6 to 1.2 V, depending on the layer, so only the mean of many is a prediction. A state's shares are as the DFT code divides it among the atoms, and another division would give other shares.", "zero_of_the_shifts": "The blank only adds HfO₂ to HfO₂, which should shift nothing, yet its vacuum step lies 0.26 ± 0.05 V from that of the stack with no layer, for an unknown cause. So the zero of these shifts is unsure by about that much, and those from the blank were mostly more negative than the measured ones. This layer's mean shift is negative from the blank and positive from the stack with no layer, so the calculation doesn't show which way it moves a threshold.", "threshold_shift_of_all_cells_V": {"mean": -0.062, "standard_error": 0.082, "cells": 128, "mean_from_the_stack_with_no_layer": 0.203}, "r2SCAN": {"vacuum_step_hafnia_less_silica_eV": -1.387, "slab_gap_eV": 3.452, "highest_filled_state_shares": {"O": 0.94, "Si": 0.04, "Hf": 0.0, "Nb": 0.0, "Mg": 0.01}, "lowest_empty_state_shares": {"O": 0.34, "Si": 0.0, "Hf": 0.03, "Nb": 0.62, "Mg": 0.0}, "threshold_shift_V": 0.242, "largest_force_left_eV_per_angstrom": 0.112, "dopants": {"Mg": {"effective_coordination_number": 3.92, "oxygen_bond_angstrom": 2.018, "share_of_its_oxygens_on_Si": 0.36, "share_of_its_oxygens_on_Hf": 0.36}, "Nb": {"effective_coordination_number": 4.3, "oxygen_bond_angstrom": 1.895, "share_of_its_oxygens_on_Si": 0.25, "share_of_its_oxygens_on_Hf": 0.38}}, "Si_O_Si_bridges": 44, "oxygens_on_one_Si": 8, "O_O_bonds": 0}, "structure_from_the_learned_potentials": {"cell_angstrom": [10.5, 10.5, 29.0], "elements": "O O O O O O O O O Si O O Si Si O Si Si Si O O O O O O O Si O O O O O Si O O O O O O O O O O Si Si Si O Si O O O Si O O O Si Si O O Si Si Si O Si O Si Si O O Si O Si Si O Hf O O Hf Hf Hf O O Hf Hf O O O O Hf O O O O Hf Hf Hf Hf Hf O O O O Hf Hf O O O Hf O Hf O O O Hf Hf O O Hf O O Hf O Hf O O O Hf Hf O O O O O O Hf O O O O O O O O O O O Nb O O O O Nb O Mg O O O Nb Mg Mg Mg O Nb O O O O", "tags": "0110111011010100010100100010011100100001110011011111110100010000010011112111221212211112112211111122211222221222112122222212122111112212221211111111111111111111111111", "positions_angstrom": [[2.528, 2.356, 7.847], [2.567, 8.414, 10.872], [8.851, 10.15, 10.782], [9.384, 2.866, 5.574], [2.51, 2.177, 12.278], [0.542, 3.847, 11.592], [10.294, 9.453, 12.834], [5.701, 1.542, 8.233], [4.205, 1.565, 10.396], [1.503, 7.596, 10.013], [9.777, 0.232, 5.844], [1.259, 6.172, 10.821], [1.121, 2.605, 8.621], [9.426, 0.159, 12.21], [4.651, 5.591, 5.305], [5.046, 5.304, 8.459], [5.757, 1.38, 6.62], [9.149, 8.97, 9.702], [10.267, 6.33, 7.66], [6.381, 9.215, 13.478], [6.161, 8.542, 7.962], [0.676, 4.146, 8.465], [6.867, 6.831, 12.382], [8.3, 8.687, 6.293], [2.06, 7.514, 8.445], [2.782, 2.344, 6.229], [3.42, 10.285, 12.406], [6.246, 7.569, 5.519], [6.214, 5.723, 7.427], [7.958, 7.865, 9.593], [0.033, 8.241, 10.085], [10.414, 5.269, 11.199], [2.756, 3.814, 5.541], [6.211, 10.37, 6.145], [8.232, 0.531, 13.248], [10.495, 1.789, 7.78], [9.468, 9.701, 8.299], [2.093, 6.323, 6.136], [4.251, 1.66, 6.007], [5.87, 8.73, 10.797], [1.241, 1.925, 10.04], [6.511, 2.581, 10.851], [6.706, 8.83, 6.465], [8.045, 3.649, 6.161], [3.053, 8.71, 12.405], [7.057, 0.303, 15.625], [3.29, 5.213, 6.123], [2.094, 4.999, 13.841], [10.403, 1.436, 12.193], [5.292, 6.57, 9.487], [3.839, 1.275, 11.971], [5.221, 3.924, 9.264], [5.174, 1.654, 12.843], [9.788, 5.884, 12.531], [1.117, 7.121, 7.174], [6.113, 2.969, 12.398], [1.428, 1.684, 5.58], [7.371, 4.934, 5.333], [9.78, 4.975, 8.426], [1.07, 2.344, 11.581], [6.162, 5.963, 5.822], [6.855, 2.518, 6.184], [9.676, 9.382, 6.728], [8.59, 4.231, 7.601], [10.389, 1.69, 6.148], [6.304, 7.895, 9.465], [3.717, 4.89, 7.653], [0.492, 8.458, 6.483], [7.526, 9.986, 14.293], [9.362, 5.205, 9.964], [5.414, 2.361, 9.632], [5.934, 8.087, 12.344], [3.625, 9.085, 23.695], [3.744, 4.349, 18.292], [0.032, 0.276, 20.011], [0.123, 7.071, 14.95], [1.876, 2.685, 23.265], [1.877, 7.934, 23.263], [10.493, 4.397, 18.122], [7.128, 6.644, 23.632], [1.901, 5.405, 18.119], [3.625, 5.27, 22.165], [5.376, 7.933, 23.264], [0.156, 2.84, 19.485], [8.672, 3.026, 17.793], [5.553, 0.451, 18.018], [8.814, 5.547, 18.063], [0.13, 0.02, 22.164], [1.922, 8.374, 18.051], [3.666, 5.552, 19.991], [0.124, 3.835, 23.689], [5.375, 9.4, 21.875], [1.902, 1.782, 19.612], [5.394, 1.72, 19.583], [5.366, 6.997, 19.562], [0.118, 9.45, 18.34], [7.101, 4.301, 18.441], [0.148, 8.045, 19.801], [0.127, 6.646, 23.631], [3.628, 1.395, 23.637], [1.877, 4.149, 21.873], [7.146, 9.517, 18.374], [3.656, 9.56, 18.241], [8.878, 9.404, 21.871], [1.878, 1.422, 21.683], [8.88, 6.675, 21.677], [8.876, 2.683, 23.258], [0.127, 9.087, 23.689], [8.885, 1.68, 19.538], [7.123, 3.833, 23.684], [5.373, 1.421, 21.677], [7.127, 1.394, 23.628], [8.892, 6.937, 19.565], [1.914, 6.911, 19.54], [5.376, 6.672, 21.68], [8.826, 0.373, 17.978], [5.374, 2.684, 23.258], [8.876, 4.152, 21.87], [8.882, 1.424, 21.675], [0.126, 5.269, 22.163], [1.879, 6.671, 21.68], [7.126, 0.017, 22.162], [0.752, 9.76, 16.142], [3.626, 3.836, 23.691], [3.486, 0.124, 16.381], [7.125, 5.269, 22.163], [3.626, 0.018, 22.169], [0.092, 5.539, 19.952], [3.648, 8.066, 19.789], [7.153, 5.543, 20.044], [3.585, 2.884, 19.784], [3.653, 0.315, 19.914], [1.879, 9.398, 21.871], [8.878, 7.936, 23.26], [7.159, 0.278, 20.006], [3.626, 6.644, 23.635], [0.127, 1.394, 23.635], [5.374, 4.15, 21.869], [5.441, 5.6, 18.101], [7.127, 9.085, 23.688], [7.174, 2.832, 19.871], [3.871, 4.646, 16.064], [5.416, 3.117, 18.092], [8.876, 8.371, 18.011], [4.361, 7.822, 12.726], [0.097, 8.804, 14.626], [2.179, 2.781, 17.578], [4.99, 4.133, 12.938], [8.716, 9.031, 14.892], [1.918, 8.258, 13.481], [2.096, 4.154, 15.387], [0.427, 4.429, 16.138], [5.266, 1.032, 16.086], [7.335, 3.579, 13.24], [10.489, 1.649, 15.988], [2.45, 2.336, 14.977], [5.529, 4.357, 14.769], [7.938, 5.545, 13.252], [1.047, 6.48, 13.295], [8.553, 1.565, 16.342], [6.831, 5.537, 15.049], [1.713, 1.174, 16.322], [7.129, 8.079, 19.814], [5.972, 2.809, 15.587], [5.388, 8.447, 17.976], [1.705, 0.396, 18.186]]}, "structure_after_r2SCAN": {"cell_angstrom": [10.5, 10.5, 29.0], "elements": "O O O O O O O O O Si O O Si Si O Si Si Si O O O O O O O Si O O O O O Si O O O O O O O O O O Si Si Si O Si O O O Si O O O Si Si O O Si Si Si O Si O Si Si O O Si O Si Si O Hf O O Hf Hf Hf O O Hf Hf O O O O Hf O O O O Hf Hf Hf Hf Hf O O O O Hf Hf O O O Hf O Hf O O O Hf Hf O O Hf O O Hf O Hf O O O Hf Hf O O O O O O Hf O O O O O O O O O O O Nb O O O O Nb O Mg O O O Nb Mg Mg Mg O Nb O O O O", "tags": "0110111011010100010100100010011100100001110011011111110100010000010011112111221212211112112211111122211222221222112122222212122111112212221211111111111111111111111111", "positions_angstrom": [[2.528, 2.356, 7.847], [2.654, 8.44, 10.787], [8.865, 10.093, 10.848], [9.384, 2.866, 5.574], [2.503, 2.035, 12.234], [0.688, 3.867, 11.552], [10.573, 9.572, 12.77], [5.701, 1.542, 8.233], [4.242, 1.567, 10.385], [1.54, 7.618, 10.001], [9.777, 0.232, 5.844], [1.319, 6.192, 10.799], [1.121, 2.605, 8.621], [9.509, 0.147, 12.24], [4.651, 5.591, 5.305], [5.046, 5.304, 8.459], [5.757, 1.38, 6.62], [9.178, 8.964, 9.707], [10.267, 6.33, 7.66], [6.458, 9.085, 13.432], [6.161, 8.542, 7.962], [0.676, 4.146, 8.465], [6.93, 6.675, 12.458], [8.3, 8.687, 6.293], [2.06, 7.514, 8.445], [2.782, 2.344, 6.229], [3.584, 10.219, 12.387], [6.246, 7.569, 5.519], [6.214, 5.723, 7.427], [8.011, 7.831, 9.548], [0.069, 8.251, 10.088], [10.494, 5.263, 11.176], [2.756, 3.814, 5.541], [6.211, 10.37, 6.145], [8.371, 0.367, 13.405], [10.495, 1.789, 7.78], [9.468, 9.701, 8.299], [2.093, 6.323, 6.136], [4.251, 1.66, 6.007], [5.984, 8.647, 10.813], [1.224, 1.883, 10.02], [6.577, 2.556, 10.792], [6.706, 8.83, 6.465], [8.045, 3.649, 6.161], [3.176, 8.66, 12.313], [7.213, -0.258, 15.7], [3.29, 5.213, 6.123], [2.457, 5.008, 13.627], [10.294, 1.55, 12.145], [5.315, 6.561, 9.487], [3.894, 1.23, 11.946], [5.226, 3.927, 9.272], [5.247, 1.63, 12.8], [9.916, 5.857, 12.541], [1.117, 7.121, 7.174], [6.243, 2.92, 12.348], [1.428, 1.684, 5.58], [7.371, 4.934, 5.333], [9.78, 4.975, 8.426], [1.074, 2.32, 11.554], [6.162, 5.963, 5.822], [6.855, 2.518, 6.184], [9.676, 9.382, 6.728], [8.59, 4.231, 7.601], [10.389, 1.69, 6.148], [6.355, 7.862, 9.44], [3.717, 4.89, 7.653], [0.492, 8.458, 6.483], [7.702, 9.631, 14.272], [9.398, 5.193, 9.98], [5.433, 2.366, 9.613], [6.016, 7.942, 12.324], [3.858, 9.338, 23.319], [4.02, 4.55, 17.985], [0.255, 0.521, 19.649], [0.509, 6.996, 14.947], [2.109, 2.937, 22.888], [2.109, 8.186, 22.886], [10.704, 4.593, 17.74], [7.361, 6.897, 23.255], [2.178, 5.553, 17.668], [3.858, 5.522, 21.788], [5.609, 8.185, 22.887], [0.408, 3.058, 19.102], [8.946, 3.272, 17.412], [5.652, 0.642, 17.673], [9.077, 5.804, 17.688], [0.362, 0.273, 21.788], [2.116, 8.533, 17.72], [3.87, 5.786, 19.638], [0.357, 4.088, 23.312], [5.608, 9.653, 21.499], [2.155, 1.99, 19.235], [5.656, 1.947, 19.195], [5.6, 7.247, 19.196], [0.321, 9.653, 18.035], [7.365, 4.573, 18.025], [0.363, 8.258, 19.482], [0.36, 6.898, 23.255], [3.86, 1.648, 23.261], [2.11, 4.402, 21.497], [7.349, 9.754, 17.908], [3.843, 9.728, 17.945], [9.111, 9.657, 21.495], [2.111, 1.675, 21.307], [9.112, 6.928, 21.301], [9.109, 2.935, 22.881], [0.36, 9.34, 23.312], [9.114, 1.92, 19.151], [7.356, 4.086, 23.308], [5.606, 1.674, 21.301], [7.36, 1.647, 23.252], [9.105, 7.183, 19.192], [2.124, 7.083, 19.158], [5.609, 6.925, 21.303], [9.034, 0.629, 17.593], [5.607, 2.936, 22.882], [9.108, 4.405, 21.494], [9.114, 1.677, 21.299], [0.358, 5.522, 21.786], [2.112, 6.924, 21.303], [7.359, 0.27, 21.786], [0.845, 9.837, 15.884], [3.859, 4.089, 23.314], [3.622, 0.097, 15.976], [7.358, 5.522, 21.786], [3.859, 0.271, 21.792], [0.365, 5.759, 19.563], [3.852, 8.284, 19.458], [7.4, 5.789, 19.661], [3.849, 3.1, 19.434], [3.855, 0.544, 19.582], [2.112, 9.65, 21.495], [9.11, 8.188, 22.883], [7.372, 0.53, 19.598], [3.859, 6.897, 23.258], [0.359, 1.647, 23.258], [5.606, 4.403, 21.492], [5.659, 5.836, 17.769], [7.36, 9.338, 23.312], [7.43, 3.092, 19.47], [4.263, 4.575, 15.808], [5.701, 3.354, 17.701], [9.108, 8.6, 17.651], [4.433, 7.711, 12.638], [0.307, 8.694, 14.498], [2.45, 2.89, 17.225], [5.234, 4.083, 13.041], [8.879, 8.576, 14.583], [2.036, 8.191, 13.36], [2.4, 4.213, 15.195], [0.656, 4.438, 15.776], [5.466, 0.748, 15.669], [7.54, 3.448, 13.158], [10.716, 1.74, 15.628], [2.738, 2.419, 14.71], [5.949, 4.016, 14.834], [8.126, 5.471, 13.295], [1.246, 6.377, 13.216], [8.702, 1.82, 15.931], [7.269, 5.14, 15.291], [1.923, 1.25, 15.985], [7.354, 8.321, 19.401], [6.585, 2.372, 15.405], [5.569, 8.645, 17.622], [1.942, 0.55, 17.851]]}, "run_times": ["melt and quench of 2 cells with the learned potential PET-MAD, 64 runs (166 atoms): 3,460 to 5,289 s each on 4 vCPUs (AMD EPYC).", "r²SCAN relaxation, 128 runs (166 atoms): 103 to 1,461 s each on 16 vCPUs (AMD EPYC, Intel Xeon).", "HSE06 single point, 4 runs (166 atoms): 423 to 511 s each on 16 vCPUs (AMD EPYC)."]}